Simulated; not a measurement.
{"formula": "MgAg2Au2", "space_group": "C2/m", "property": "relaxed structure and formation energy", "method": {"name": "r²SCAN", "program": "dft", "known_error": "On alloys and other crystals with few anions or none in our tests, it missed measured formation enthalpies by 0.05 eV per atom and volumes by 1.5% on average. Its competing phases and elements may have used any of our builds. Put on one zero, their energies agreed within 0.13 meV per atom in nine of ten, but about one magnetic run in fifty ended in another state."}, "notes": ["A learned potential took the relaxation's first steps, and DFT finished it. No distortion of lower symmetry was looked for, except any that an order of spins or orbitals brings, so the crystal may be unstable against one.", "The values with spin–orbit coupling rest on a further run, with no atom moved. All the others leave it out.", "The hull is built from a list of measured and predicted phases of these elements, in the same method. Most of those were relaxed by a learned potential and then loosely by DFT, which in a few left the potential's cell as it was.", "In our tests the cohesive energies of 22 transition metals missed by 0.4 eV per atom on average, and a compound carries its elements' errors in proportion.", "The states at the Fermi level are averaged over about 0.1 eV.", "The formation energy is relative to hcp Mg, fcc Ag and fcc Au.", "Our list of phases has no other structure of this formula, so none was compared."], "values": {"formation_energy_eV_per_atom": -0.267, "energy_above_hull_meV_per_atom": 24, "cohesive_energy_eV_per_atom": 3.13, "band_gap_eV": 0.0, "states_at_fermi_level_per_eV_per_atom": 0.27, "unenhanced_sommerfeld_coefficient_mJ_per_K2_per_mol_of_atoms": 0.63, "density_g_per_cm3": 12.13, "volume_Å3_per_atom": 17.36, "magnetic_order": "none", "formation_energy_with_spin_orbit_eV_per_atom": -0.268, "band_gap_with_spin_orbit_eV": 0.0, "states_at_fermi_level_with_spin_orbit_per_eV_per_atom": 0.27, "dimensions_of_bonding": 3, "is_polar": false, "nearest_neighbours_Å": {"Mg–Au": 2.85, "Ag–Ag": 2.87}, "neighbours": {"Mg": "6 Au (4 at 2.85 and 2 at 2.92 Å) and 6 Ag (2 at 2.91 and 4 at 2.94 Å) [cuboctahedron]", "Ag": "3 Ag (1 at 2.87 and 2 at 2.88 Å), 6 Au (1 at 2.88, 3 at 2.91 and 2 at 2.92 Å) and 3 Mg (1 at 2.91 and 2 at 2.94 Å) [cuboctahedron]", "Au": "3 Mg (2 at 2.85 and 1 at 2.92 Å), 6 Ag (1 at 2.88, 3 at 2.91 and 2 at 2.92 Å) and 3 Au (2 at 2.92 and 1 at 2.99 Å) [cuboctahedron]"}, "lowest_mixture_of_other_formulas": [{"formula": "Mg2Au3", "space_group": "I4/mmm", "share_of_atoms": 0.5, "formation_energy_eV_per_atom": -0.533, "structure_is_from": "Alexandria"}, {"formula": "Ag3Au", "space_group": "Pm-3m", "share_of_atoms": 0.32, "formation_energy_eV_per_atom": -0.059, "structure_is_from": "the Materials Project"}, {"formula": "Ag8Au", "space_group": "I4/mmm", "share_of_atoms": 0.18, "formation_energy_eV_per_atom": -0.03, "structure_is_from": "Alexandria"}], "energy_above_that_mixture_meV_per_atom": 24}, "structure": {"cell": {"a": 9.067, "b": 4.103, "c": 6.443, "beta": 133.6}, "sites": [["Mg", "2a", 0, 0, 0], ["Ag", "4i", 0.1978, 0, 0.5966], ["Au", "4i", 0.4013, 0, 0.1953]], "relaxed_in": "r²SCAN", "before_relaxation": {"source": "a calculated one from the Alexandria database", "space_group": "C2/m", "cell": {"a": 9.175, "b": 4.149, "c": 6.503, "beta": 133.78}, "sites": [["Mg", "2a", 0, 0, 0], ["Ag", "4i", 0.1981, 0, 0.5971], ["Au", "4i", 0.4011, 0, 0.1955]]}}, "notes_on_the_results": {"notes": ["The relaxed crystal is itself among the listed phases, one from Alexandria.", "No lower state came from starting with parallel spins."]}, "run_times": {"relaxation_and_ground_state": ["The learned potential PET-MAD, first guess at the structure, which DFT may not use (5 atoms): 9 s on 4 vCPUs (AMD EPYC).", "r²SCAN single point, 5 runs (5 atoms): from 10 s (108 k-points, spin-polarised) to 26 s (1,080 k-points) on 4 vCPUs (AMD EPYC), summing to 78 s.", "r²SCAN relaxation, 2 runs (5 atoms): 12 s (486 k-points, 6 steps) and 15 s (1,080 k-points, 4 steps) on 16 vCPUs (AMD EPYC).", "r²SCAN single point with band energies (5 atoms, 500 k-points, bands at 661 k-points): 8 s on 16 vCPUs (AMD EPYC).", "r²SCAN single point with density of states (5 atoms, 245 k-points, 1,960-point k-mesh for the density of states): 10 s on 16 vCPUs (AMD EPYC).", "r²SCAN+SOC single point with density of states (5 atoms, 245 k-points, 1,960-point k-mesh for the density of states): 23 s on 16 vCPUs (AMD EPYC).", "Together these used 24 vCPU-minutes."]}}